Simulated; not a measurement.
{"molecule": "MoO2ClBr", "what": "How bromochlorodioxomolybdenum ionises, takes up an electron and breaks into ions, in the gas", "formula": "BrClMoO2", "about": "Each species is calculated as one molecule in vacuum, in its lowest form found. Molecules are chosen to fill series, and some have never been made.", "series": ["The ions of MoO2ClX, in the gas", "The ions of MoOₙClBr, in the gas", "Ions by the loss of O from MoO2ClX, in the gas", "Ions by the loss of Cl from MoO2ClX, in the gas", "Ions by the loss of Cl from MoOₙClBr, in the gas", "Ions by the loss of X from MoO2ClX, in the gas", "Ions by the loss of Br from MoOₙClBr, in the gas"], "method": {"program": "PySCF 2.15.1, with density fitting. Our own code converges most of its orbitals, by direct minimisation, moves the atoms, and does some of its sums in a faster order.", "structures": "Relaxed in ωB97X-D3(BJ) and def2-TZVP (def2-SVP on C and H past 12 atoms), with core potentials beyond Kr, and with diffuse s and p functions for an anion. Differences of its forces gave the harmonic vibrations. Hirshfeld's charges and spins rest on spherical, spin-restricted Hartree–Fock atoms in their ground configurations, with fractional fillings.", "search": "A neutral's shapes, conformers and spins were searched with the learned potential OrbMol-v2, and then with DFT. Each ion was relaxed in its likely spins, first in def2-SVP, from the neutral's structure, from forms that the potential proposed and, with up to 8 atoms, from stretched and bent ones. It's the lowest form that any start reached, even if its bonds changed. Other isomers weren't searched for, and may lie lower.", "energies": "Differences of single points on those structures, with all electrons and scalar relativity (X2C), in x2c-TZVPPall with diffuse s, p and d functions (on H, x2c-TZVPall with a diffuse s). Each electronic state is the lowest found in ωB97X-D3(BJ), and the other methods start from it. Open shells are unrestricted, and so is a singlet where that was found to lower it. The main method is ωB97M-V, whose VV10 term is added after convergence, and B2GP-PLYP is a double hybrid. Each species has the spin that is lowest in ωB97M-V, unless all three other functionals put another lower. PBE0, and r²SCAN more so, tend to spread a hole or an extra electron too widely, which makes such ions too stable. An anion counts only if it holds its electron, in ωB97M-V and at its own structure, since the energy of one that doesn't depends on the basis.", "CCSD(T)": "On BHandHLYP's determinant of the same state, in x2c-QZVPPall with diffuse s to f functions (on H, x2c-TZVPPall with diffuse s and p). The empty orbitals are cut to the natural ones with fillings over about 10⁻⁴, and MP2 adds the rest. The valence is correlated, with the outer core of groups 1 to 12 and the filled d shell of groups 13 and 14. It isn't extrapolated to a complete basis.", "shared_terms": "Every method's value includes the same spin–orbit shift, from two-component X2C with Boettger's screening, in a split-valence basis, with 30% exact and 70% non-collinear Slater exchange, whose spin part is scaled where a transition metal's spin would otherwise change. In tests that scaling itself lowered a state by up to 0.14 eV (2% of an ionisation energy), and which states had it isn't recorded. The shift can also miss much of a degenerate level's lowering, which matters most in small radicals of heavy metals. Adiabatic values and thresholds are for 0 K, with the same unscaled zero-point energies. Vertical ones have none. An affinity is positive where the anion lies below the neutral.", "neutrals_whose_search_was_refined_in_PBE0-D3(BJ)_in_dft": ["MoO2Br", "MoO2Cl"]}, "checks_against_measurements": ["On 24 measured vertical ionisation energies of transition metals' compounds (d⁰ and d¹⁰ halides and oxides, metallocenes and two carbonyls), ωB97M-V is off by a mean of 0.22 eV (2.3%), which passes the limit of 5% that was set beforehand, as do its trends. It had no case like this one, so this counts as unchecked.", "On 23 measured adiabatic ionisation energies of transition metals' compounds (small oxides, carbonyls, Cp compounds and three monofluorides), ωB97M-V is off by a mean of 0.22 eV (2.9%), which passes the limit of 5% that was set beforehand, as do its trends. It had no case like this one, so this counts as unchecked.", "On 36 measured adiabatic electron affinities of transition metals' compounds (mostly oxides and carbonyls, with only two halides), ωB97M-V is off by a mean of 0.20 eV (9.8%), which passes the limit of 12% that was set beforehand, as do its trends. It had no case like this one, so this counts as unchecked.", "On 14 measured vertical detachment energies (two thirds of them of metal halides' closed-shell anions), ωB97M-V is off by a mean of 0.13 eV (2.7%), but that is too few to judge. It gave no value for 1 more. Its mean signed error is -2.0%, and its largest is 0.22 eV. Its differences between related molecules are 17% off, and 5 of the 5 that are clearly not zero have the right sign. The other methods' mean errors are PBE0-D3(BJ) 11.1% on 14, r²SCAN-D4 15.0% on 14, B2GP-PLYP-D3(BJ) 5.4% on 14, CCSD(T) 1.2% on 14.", "On 16 measured thresholds of dissociative ionisation (of halomethanes, three hydrides and three carbonyls), ωB97M-V is off by a mean of 0.25 eV (2.1%), which passes the limit of 3% that was set beforehand, as do its trends. It had no case like this one, so this counts as unchecked.", "Vertical affinities and the other thresholds have no check of their own."], "check_of_the_search": "120 of these molecules, of up to 25 atoms, were drawn at random and calculated again from other starts, with twice the search. Of 63 main-group ones, 59 kept their ionisation energies and adiabatic affinity within 0.05 eV (about 0.5% of an ionisation energy), and in 1 a value changed by over 0.2 eV or only one search found the ion. Of 57 with a transition metal, 54 kept their ionisation energies and adiabatic affinity within 0.05 eV (about 0.5% of an ionisation energy), and in none a value changed by over 0.2 eV or only one search found the ion.", "check_in_a_second_code": "Psi4 1.11 repeated ωB97M-V's single points for 56 small molecules drawn at random, from its own first guess and with no search for the electronic state. Of 99 adiabatic ionisation energies and affinities, 88 agree within 0.02 eV (about 0.2% of an ionisation energy, or 1% of an affinity), and 9 differ by over 0.1 eV. In 8 of those Psi4's total energies are the higher, as they would be if it stopped in a higher state. The median difference is 0.3 meV. ", "doubts": ["Some of these results are doubtful; see the notes after them."], "ionisation": {"vertical_ionisation_energy": {"eV": {"ωB97M-V": 11.45, "PBE0-D3(BJ)": 11.36, "r²SCAN-D4": 11.18, "B2GP-PLYP-D3(BJ)": 11.39, "CCSD(T)": 11.42}, "agreement": "They agree on its sign, and span 0.27 eV (2% of ωB97M-V's).", "of_which_eV": {"spin–orbit": -0.13}}, "adiabatic_ionisation_energy": {"eV": {"ωB97M-V": 11.12, "PBE0-D3(BJ)": 11.16, "r²SCAN-D4": 11.13, "B2GP-PLYP-D3(BJ)": 11.11, "CCSD(T)": 11.13}, "agreement": "They agree on its sign, and span 0.05 eV (0% of ωB97M-V's).", "of_which_eV": {"zero-point": -0.01, "spin–orbit": -0.14}}, "the_ion's_relaxation_from_the_neutral's_structure_in_ωB97M-V_eV": -0.31, "the_orbital_that_is_emptied_in_ωB97M-V": {"percent_on": {"Br 4p": 89, "O 2p": 10}, "rms_radius_Å": 1.6, "without_that_electron_it_is_a": "doublet"}}, "attachment": {"vertical_electron_affinity": {"eV": {"ωB97M-V": 2.2, "PBE0-D3(BJ)": 2.03, "r²SCAN-D4": 1.76, "B2GP-PLYP-D3(BJ)": 1.69, "CCSD(T)": 1.91}, "agreement": "They agree on its sign, and span 0.51 eV (23% of ωB97M-V's).", "of_which_eV": {"spin–orbit": 0.0}}, "adiabatic_electron_affinity": {"eV": {"ωB97M-V": 2.84, "PBE0-D3(BJ)": 2.64, "r²SCAN-D4": 2.45, "B2GP-PLYP-D3(BJ)": 2.41, "CCSD(T)": 2.63}, "agreement": "They agree on its sign, and span 0.43 eV (15% of ωB97M-V's).", "of_which_eV": {"zero-point": 0.03, "spin–orbit": 0.0}}, "anion's_vertical_detachment_energy": {"eV": {"ωB97M-V": 3.33, "PBE0-D3(BJ)": 3.11, "r²SCAN-D4": 2.81, "B2GP-PLYP-D3(BJ)": 2.72, "CCSD(T)": 2.98}, "agreement": "They agree on its sign, and span 0.61 eV (18% of ωB97M-V's).", "of_which_eV": {"spin–orbit": 0.0}}, "the_ion's_relaxation_from_the_neutral's_structure_in_ωB97M-V_eV": -0.61, "the_extra_electron's_orbital_in_the_relaxed_anion_in_ωB97M-V": {"percent_on": {"Mo 4d": 60, "O 2p": 17, "Br 4p": 9, "Cl 3p": 8, "beyond the free atoms' filled and partly filled shells": 5}, "rms_radius_Å": 1.7, "without_that_electron_it_is_a": "singlet"}}, "breaking": {"a_threshold_is": "The least energy that an electron has to bring, for two parts at rest in their lowest forms. An ion can appear later than that, since no barrier or rate of breaking is calculated, and attachment happens only at the molecule's resonances, which aren't calculated either. A negative threshold means that the step gives out energy. To break a bond into neutrals or an ion pair, an electron usually has to excite the molecule first, which can take several eV more than the energy given. Only the breaks that are listed were calculated, and another, such as one within a ligand or the loss of H2 or HX, may need less.", "breaks": [{"parts": [{"species": "MoOClBr", "name": "bromochlorooxomolybdenum", "spins": {"MoOClBr": "triplet", "MoOClBr⁺": "doublet", "MoOClBr⁻": "doublet"}, "in_ωB97M-V_eV": {"adiabatic ionisation energy": 9.24, "adiabatic electron affinity": 2.25}}, {"species": "O", "name": "oxygen atom", "spins": {"O": "triplet", "O⁺": "quartet", "O⁻": "doublet"}, "in_ωB97M-V_eV": {"adiabatic ionisation energy": 13.79, "adiabatic electron affinity": 1.47}}], "thresholds": [{"bond dissociation energy at 0 K": "MoO2ClBr → MoOClBr + O", "eV": {"ωB97M-V": 5.73, "PBE0-D3(BJ)": 5.84, "r²SCAN-D4": 6.39, "B2GP-PLYP-D3(BJ)": 6.41, "CCSD(T)": 6.16}, "agreement": "They agree on its sign, and span 0.68 eV (12% of ωB97M-V's).", "of_which_eV": {"zero-point": -0.11, "spin–orbit": 0.0}}, {"dissociative ionisation": "e⁻ + MoO2ClBr → MoOClBr⁺ + O + 2 e⁻", "eV": {"ωB97M-V": 14.97, "PBE0-D3(BJ)": 14.92, "r²SCAN-D4": 15.23, "B2GP-PLYP-D3(BJ)": 15.27, "CCSD(T)": 15.23}, "agreement": "They agree on its sign, and span 0.35 eV (2% of ωB97M-V's).", "of_which_eV": {"zero-point": -0.1, "spin–orbit": -0.01}, "dissociation_energy_of_MoO2ClBr⁺_into_these_in_ωB97M-V_eV": 3.85}, {"dissociative ionisation": "e⁻ + MoO2ClBr → MoOClBr + O⁺ + 2 e⁻", "eV": {"ωB97M-V": 19.51, "PBE0-D3(BJ)": 19.67, "r²SCAN-D4": 20.08, "B2GP-PLYP-D3(BJ)": 20.06, "CCSD(T)": 19.66}, "agreement": "They agree on its sign, and span 0.57 eV (3% of ωB97M-V's).", "of_which_eV": {"zero-point": -0.11, "spin–orbit": 0.0}, "dissociation_energy_of_MoO2ClBr⁺_into_these_in_ωB97M-V_eV": 8.4}, {"dissociative attachment": "e⁻ + MoO2ClBr → MoOClBr⁻ + O", "eV": {"ωB97M-V": 3.47, "PBE0-D3(BJ)": 3.84, "r²SCAN-D4": 4.46, "B2GP-PLYP-D3(BJ)": 4.31, "CCSD(T)": 3.96}, "agreement": "They agree on its sign, and span 0.99 eV (29% of ωB97M-V's).", "of_which_eV": {"zero-point": -0.12, "spin–orbit": -0.01}, "dissociation_energy_of_MoO2ClBr⁻_into_these_in_ωB97M-V_eV": 6.32}, {"dissociative attachment": "e⁻ + MoO2ClBr → MoOClBr + O⁻", "eV": {"ωB97M-V": 4.26, "PBE0-D3(BJ)": 4.48, "r²SCAN-D4": 4.9, "B2GP-PLYP-D3(BJ)": 5.03, "CCSD(T)": 4.76}, "agreement": "They agree on its sign, and span 0.77 eV (18% of ωB97M-V's).", "of_which_eV": {"zero-point": -0.11, "spin–orbit": 0.0}, "dissociation_energy_of_MoO2ClBr⁻_into_these_in_ωB97M-V_eV": 7.1}, {"ion pair": "e⁻ + MoO2ClBr → MoOClBr⁺ + O⁻ + e⁻", "eV": {"ωB97M-V": 13.5, "PBE0-D3(BJ)": 13.55, "r²SCAN-D4": 13.74, "B2GP-PLYP-D3(BJ)": 13.9, "CCSD(T)": 13.83}, "agreement": "They agree on its sign, and span 0.40 eV (3% of ωB97M-V's).", "of_which_eV": {"zero-point": -0.1, "spin–orbit": -0.01}}]}, {"parts": [{"species": "MoO2Br", "name": "bromodioxomolybdenum", "spins": {"MoO2Br": "doublet", "MoO2Br⁺": "singlet", "MoO2Br⁻": "triplet"}, "in_ωB97M-V_eV": {"adiabatic ionisation energy": 9.31, "adiabatic electron affinity": 2.66}}, {"species": "Cl", "name": "chlorine atom", "spins": {"Cl": "doublet", "Cl⁺": "triplet", "Cl⁻": "singlet"}, "in_ωB97M-V_eV": {"adiabatic ionisation energy": 12.99, "adiabatic electron affinity": 3.59}}], "thresholds": [{"bond dissociation energy at 0 K": "MoO2ClBr → MoO2Br + Cl", "eV": {"ωB97M-V": 4.1, "PBE0-D3(BJ)": 4.21, "r²SCAN-D4": 4.39, "B2GP-PLYP-D3(BJ)": 4.37, "CCSD(T)": 4.19}, "agreement": "They agree on its sign, and span 0.29 eV (7% of ωB97M-V's).", "of_which_eV": {"zero-point": -0.06, "spin–orbit": -0.04}}, {"dissociative ionisation": "e⁻ + MoO2ClBr → MoO2Br⁺ + Cl + 2 e⁻", "eV": {"ωB97M-V": 13.42, "PBE0-D3(BJ)": 13.41, "r²SCAN-D4": 13.46, "B2GP-PLYP-D3(BJ)": 13.28, "CCSD(T)": 13.35}, "agreement": "They agree on its sign, and span 0.18 eV (1% of ωB97M-V's).", "of_which_eV": {"zero-point": -0.04, "spin–orbit": -0.04}, "dissociation_energy_of_MoO2ClBr⁺_into_these_in_ωB97M-V_eV": 2.3}, {"dissociative ionisation": "e⁻ + MoO2ClBr → MoO2Br + Cl⁺ + 2 e⁻", "eV": {"ωB97M-V": 17.09, "PBE0-D3(BJ)": 17.19, "r²SCAN-D4": 17.41, "B2GP-PLYP-D3(BJ)": 17.26, "CCSD(T)": 17.09}, "agreement": "They agree on its sign, and span 0.32 eV (2% of ωB97M-V's).", "of_which_eV": {"zero-point": -0.06, "spin–orbit": -0.02}, "dissociation_energy_of_MoO2ClBr⁺_into_these_in_ωB97M-V_eV": 5.97}, {"dissociative attachment": "e⁻ + MoO2ClBr → MoO2Br⁻ + Cl", "eV": {"ωB97M-V": 1.44, "PBE0-D3(BJ)": 1.66, "r²SCAN-D4": 1.98, "B2GP-PLYP-D3(BJ)": 2.02, "CCSD(T)": 1.7}, "agreement": "They agree on its sign, and span 0.58 eV (40% of ωB97M-V's).", "of_which_eV": {"zero-point": -0.09, "spin–orbit": -0.04}, "dissociation_energy_of_MoO2ClBr⁻_into_these_in_ωB97M-V_eV": 4.29}, {"dissociative attachment": "e⁻ + MoO2ClBr → MoO2Br + Cl⁻", "eV": {"ωB97M-V": 0.52, "PBE0-D3(BJ)": 0.69, "r²SCAN-D4": 0.81, "B2GP-PLYP-D3(BJ)": 0.86, "CCSD(T)": 0.67}, "agreement": "They agree on its sign, and span 0.34 eV (65% of ωB97M-V's).", "of_which_eV": {"zero-point": -0.06, "spin–orbit": 0.0}, "dissociation_energy_of_MoO2ClBr⁻_into_these_in_ωB97M-V_eV": 3.36}, {"ion pair": "e⁻ + MoO2ClBr → MoO2Br⁺ + Cl⁻ + e⁻", "eV": {"ωB97M-V": 9.83, "PBE0-D3(BJ)": 9.9, "r²SCAN-D4": 9.89, "B2GP-PLYP-D3(BJ)": 9.77, "CCSD(T)": 9.82}, "agreement": "They agree on its sign, and span 0.13 eV (1% of ωB97M-V's).", "of_which_eV": {"zero-point": -0.04, "spin–orbit": 0.0}}]}, {"parts": [{"species": "MoO2Cl", "name": "chlorodioxomolybdenum", "spins": {"MoO2Cl": "doublet", "MoO2Cl⁺": "singlet", "MoO2Cl⁻": "triplet"}, "in_ωB97M-V_eV": {"adiabatic ionisation energy": 9.43, "adiabatic electron affinity": 2.57}}, {"species": "Br", "name": "bromine atom", "spins": {"Br": "doublet", "Br⁺": "triplet", "Br⁻": "singlet"}, "in_ωB97M-V_eV": {"adiabatic ionisation energy": 11.71, "adiabatic electron affinity": 3.23}}], "thresholds": [{"bond dissociation energy at 0 K": "MoO2ClBr → MoO2Cl + Br", "eV": {"ωB97M-V": 3.39, "PBE0-D3(BJ)": 3.61, "r²SCAN-D4": 3.79, "B2GP-PLYP-D3(BJ)": 3.8, "CCSD(T)": 3.57}, "agreement": "They agree on its sign, and span 0.41 eV (12% of ωB97M-V's).", "of_which_eV": {"zero-point": -0.05, "spin–orbit": -0.15}}, {"dissociative ionisation": "e⁻ + MoO2ClBr → MoO2Cl⁺ + Br + 2 e⁻", "eV": {"ωB97M-V": 12.83, "PBE0-D3(BJ)": 12.96, "r²SCAN-D4": 13.01, "B2GP-PLYP-D3(BJ)": 12.87, "CCSD(T)": 12.86}, "agreement": "They agree on its sign, and span 0.18 eV (1% of ωB97M-V's).", "of_which_eV": {"zero-point": -0.03, "spin–orbit": -0.15}, "dissociation_energy_of_MoO2ClBr⁺_into_these_in_ωB97M-V_eV": 1.71}, {"dissociative ionisation": "e⁻ + MoO2ClBr → MoO2Cl + Br⁺ + 2 e⁻", "eV": {"ωB97M-V": 15.1, "PBE0-D3(BJ)": 15.36, "r²SCAN-D4": 15.6, "B2GP-PLYP-D3(BJ)": 15.47, "CCSD(T)": 15.24}, "agreement": "They agree on its sign, and span 0.50 eV (3% of ωB97M-V's).", "of_which_eV": {"zero-point": -0.05, "spin–orbit": -0.2}, "dissociation_energy_of_MoO2ClBr⁺_into_these_in_ωB97M-V_eV": 3.99}, {"dissociative attachment": "e⁻ + MoO2ClBr → MoO2Cl⁻ + Br", "eV": {"ωB97M-V": 0.83, "PBE0-D3(BJ)": 1.13, "r²SCAN-D4": 1.46, "B2GP-PLYP-D3(BJ)": 1.52, "CCSD(T)": 1.17}, "agreement": "They agree on its sign, and span 0.69 eV (83% of ωB97M-V's).", "of_which_eV": {"zero-point": -0.08, "spin–orbit": -0.15}, "dissociation_energy_of_MoO2ClBr⁻_into_these_in_ωB97M-V_eV": 3.67}, {"dissociative attachment": "e⁻ + MoO2ClBr → MoO2Cl + Br⁻", "eV": {"ωB97M-V": 0.16, "PBE0-D3(BJ)": 0.35, "r²SCAN-D4": 0.46, "B2GP-PLYP-D3(BJ)": 0.57, "CCSD(T)": 0.31}, "agreement": "They agree on its sign, and span 0.41 eV (256% of ωB97M-V's).", "of_which_eV": {"zero-point": -0.05, "spin–orbit": 0.01}, "dissociation_energy_of_MoO2ClBr⁻_into_these_in_ωB97M-V_eV": 3.01}, {"ion pair": "e⁻ + MoO2ClBr → MoO2Cl⁺ + Br⁻ + e⁻", "eV": {"ωB97M-V": 9.6, "PBE0-D3(BJ)": 9.7, "r²SCAN-D4": 9.68, "B2GP-PLYP-D3(BJ)": 9.63, "CCSD(T)": 9.6}, "agreement": "They agree on its sign, and span 0.10 eV (1% of ωB97M-V's).", "of_which_eV": {"zero-point": -0.03, "spin–orbit": 0.01}}]}], "notes": ["In ωB97M-V the lowest dissociative ionisation here is e⁻ + MoO2ClBr → MoO2Cl⁺ + Br + 2 e⁻, at 12.83 eV. It's the lowest in the other methods too.", "In ωB97M-V the lowest dissociative attachment here is e⁻ + MoO2ClBr → MoO2Cl + Br⁻, at 0.16 eV. It's the lowest in the other methods too."]}, "structures": [{"species": "MoO2ClBr", "spin": "singlet", "starts_relaxed": {"by the learned potential": 16, "by DFT": 5}, "in_ωB97X-D3(BJ)": {"parts": [{"part": "Mo", "count": 1, "Hirshfeld_charge_e": 0.86}, {"part": "O", "count": 2, "distances_Å": {"Mo–O": 1.656}, "Hirshfeld_charge_e": -0.29}, {"part": "Cl", "count": 1, "distances_Å": {"Mo–Cl": 2.242}, "Hirshfeld_charge_e": -0.15}, {"part": "Br", "count": 1, "distances_Å": {"Mo–Br": 2.385}, "Hirshfeld_charge_e": -0.12}], "angles_degrees": {"Br–Mo–Cl": [111], "Br–Mo–O": [109], "Cl–Mo–O": [110], "O–Mo–O": [107]}, "zero_point_energy_eV": 0.252, "harmonic_wavenumbers_cm⁻¹": "103 169 208 225 314 397 465 1072 1111", "atoms_Å": "Mo 0.000 0.000 0.000; O 0.578 -1.552 0.007; O 0.049 0.521 -1.571; Cl 1.304 1.304 1.275; Br -2.258 0.010 0.769"}}, {"species": "MoO2ClBr⁺", "spin": "doublet", "⟨S²⟩_in_ωB97M-V": 0.75, "starts_relaxed": {"by the learned potential": 24, "by DFT": 11}, "in_ωB97X-D3(BJ)": {"parts": [{"part": "Mo", "count": 1, "Hirshfeld_charge_e": 0.97, "Hirshfeld_spin": -0.02}, {"part": "O", "count": 1, "distances_Å": {"Mo–O": 1.642}, "Hirshfeld_charge_e": -0.21, "Hirshfeld_spin": 0.01}, {"part": "O", "count": 1, "distances_Å": {"Mo–O": 1.649}, "Hirshfeld_charge_e": -0.2, "Hirshfeld_spin": 0.07}, {"part": "Cl", "count": 1, "distances_Å": {"Mo–Cl": 2.198}, "Hirshfeld_charge_e": -0.02, "Hirshfeld_spin": 0.0}, {"part": "Br", "count": 1, "distances_Å": {"Mo–Br": 2.579}, "Hirshfeld_charge_e": 0.47, "Hirshfeld_spin": 0.94}], "angles_degrees": {"Br–Mo–Cl": [117], "Br–Mo–O": [99, 108], "Cl–Mo–O": [113], "O–Mo–O": [107]}, "zero_point_energy_eV": 0.239, "harmonic_wavenumbers_cm⁻¹": "66 84 160 203 260 376 508 1066 1128", "atoms_Å": "Mo 0.000 0.000 0.000; O 0.518 -1.557 -0.060; O -0.141 0.518 -1.560; Cl 1.309 1.283 1.213; Br -2.501 -0.017 0.627"}}, {"species": "MoO2ClBr⁻", "spin": "doublet", "⟨S²⟩_in_ωB97M-V": 0.75, "starts_relaxed": {"by the learned potential": 24, "by DFT": 10}, "in_ωB97X-D3(BJ)": {"parts": [{"part": "Mo", "count": 1, "Hirshfeld_charge_e": 0.62, "Hirshfeld_spin": 0.79}, {"part": "O", "count": 2, "distances_Å": {"Mo–O": 1.698}, "Hirshfeld_charge_e": -0.45, "Hirshfeld_spin": 0.03}, {"part": "Cl", "count": 1, "distances_Å": {"Mo–Cl": 2.35}, "Hirshfeld_charge_e": -0.36, "Hirshfeld_spin": 0.08}, {"part": "Br", "count": 1, "distances_Å": {"Mo–Br": 2.498}, "Hirshfeld_charge_e": -0.36, "Hirshfeld_spin": 0.07}], "angles_degrees": {"Br–Mo–Cl": [96], "Br–Mo–O": [110, 111], "Cl–Mo–O": [111], "O–Mo–O": [117]}, "zero_point_energy_eV": 0.22, "harmonic_wavenumbers_cm⁻¹": "94 140 167 171 253 336 395 966 1027", "atoms_Å": "Mo 0.000 0.000 0.000; O 0.546 -1.605 0.096; O -0.089 0.687 -1.551; Cl 1.236 1.379 1.447; Br -2.177 0.256 1.198"}}], "notes_on_the_results": {"doubts": ["ωB97M-V is 0.51 eV from CCSD(T) for e⁻ + MoO2ClBr → MoOClBr + O⁻ (and over 0.35 eV for the anion's vertical detachment energy and 2 more thresholds), so the main value is unsure.", "CCSD(T) is unsure, since its triples move it by 0.91 eV for e⁻ + MoO2ClBr → MoOClBr + O⁺ + 2 e⁻ (and over 0.6 eV for 3 more thresholds).", "The singlet of MoO2Br⁻ lies too close to its triplet to be sure of its spin.", "The singlet of MoO2Cl⁻ lies too close to its triplet to be sure of its spin."]}, "run_times": ["search over shapes, conformers and spins, with the learned potential OrbMol-v2, 2 runs (4 to 5 atoms): 17 s each on 4 vCPUs (AMD EPYC).", "ωB97X-D3(BJ) relaxations of a neutral species, with its vibrations, and its single points in four functionals and with spin–orbit coupling, and its ions at that structure, its Hartree–Fock orbitals and its dipole in small fields, in PySCF (5 atoms): 672 s on 8 vCPUs (AMD EPYC).", "CCSD(T) in a quadruple-zeta basis, in PySCF, 24 runs (4 to 5 atoms): 62 to 1,660 s each on 16 vCPUs (AMD EPYC, Intel Xeon).", "search over the ions' shapes, conformers and spins, with the learned potential OrbMol-v2, 4 runs (4 to 5 atoms): 20 to 31 s each on 4 vCPUs (AMD EPYC, Intel Xeon).", "ωB97X-D3(BJ) relaxations of a cation, with its vibrations, and its single points in four functionals and with spin–orbit coupling, in PySCF (5 atoms): 922 s on 8 vCPUs (Intel Xeon).", "ωB97X-D3(BJ) relaxations of an anion, with its vibrations, and its single points in four functionals and with spin–orbit coupling, in PySCF (5 atoms): 651 s on 8 vCPUs (AMD EPYC).", "ωB97X-D3(BJ) relaxations of a neutral species, with its vibrations, and its single points in four functionals and with spin–orbit coupling, and its ions at that structure, its Hartree–Fock orbitals and its dipole in small fields, in PySCF, 6 runs (1 to 4 atoms): 18 to 1,383 s each on 4 vCPUs (AMD EPYC, Intel Xeon).", "ωB97X-D3(BJ) relaxations of a cation, with its vibrations, and its single points in four functionals and with spin–orbit coupling, in PySCF, 6 runs (1 to 4 atoms): 7 to 580 s each on 4 vCPUs (AMD EPYC, Intel Xeon).", "ωB97X-D3(BJ) relaxations of an anion, with its vibrations, and its single points in four functionals and with spin–orbit coupling, in PySCF, 6 runs (1 to 4 atoms): 10 to 2,647 s each on 4 vCPUs (AMD EPYC, Intel Xeon).", "CCSD(T) in a quadruple-zeta basis, in PySCF, 9 runs (1 atoms): 5 to 16 s each on 4 vCPUs (AMD EPYC)."]}